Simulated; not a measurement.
{"formula": "CoS", "space_group": "P6_3/mmc", "property": "electric field gradients and quadrupole couplings", "method": {"name": "r²SCAN", "program": "dft", "known_error": "In our tests on 74 crystals, none a known magnet or with a U, 83 quadrupole couplings lay typically 10% from the measured ones, but small ones can be far off, and in four salts with nearly degenerate d orbitals Fe's Mössbauer splittings were mostly 1.6 to 3 times too large."}, "notes": ["The gradients are for atoms at rest. Vzz is the tensor's principal value of largest size. A coupling is the size of eQVzz/h, for the isotope's tabulated quadrupole moment Q (Stone, IAEA, INDC(NDS)-0833, 2021).", "The gradients are those of the magnetic state, whose order, uneven filling of the orbitals or slight distortion can give a site a gradient or an asymmetry that the structure's symmetry forbids. Where it makes a site's atoms differ, the largest is given. An NQR line leaves out the hyperfine field of that order, which would split it.", "The remaining notes are on the crystal's structure and ground state.", "A real form can lie above another if it is made at high pressure or temperature. DFT can also misrank two forms, as r²SCAN puts rutile above anatase, and hcp Co above bcc.", "A non-collinear magnetic order, of which none was calculated, may be lower.", "Without a U, r²SCAN can turn an insulating sulfide or selenide with moments into a metal, as r²SCAN did GaV₄S₈ in our tests, though most such metals had no gap in HSE06 either.", "r²SCAN can give a metal moments that are too large, or that the real one lacks, and can choose the wrong order."], "caution": "Some of these results are doubtful; see the notes after them.", "values": {"sites": {"Co": {"Vzz_1e21_V_per_m2": -1.9, "asymmetry": 0.8, "Vzz_axis": "at right angles to c", "isotope": "59Co", "quadrupole_coupling_size_MHz": 19.3, "highest_NQR_line_MHz": 3.85}, "S": {"Vzz_1e21_V_per_m2": -2.1, "asymmetry": 0.69, "isotope": "33S", "quadrupole_coupling_size_MHz": 3.52, "highest_NQR_line_MHz": 1.89}}}, "structure": {"cell": {"a": 3.419, "c": 5.168}, "sites": [["Co", "2a", 0, 0, 0], ["S", "2c", "1/3", "2/3", 0.25]], "relaxed_in": "r²SCAN", "starting_structure": "a calculated one from the Materials Project"}, "ground_state": {"method": "r²SCAN", "program": "dft", "energy_above_hull_meV_per_atom": 139, "magnetic_order": "antiferromagnetic"}, "notes_on_the_results": {"notes": ["By Löwdin's projections, Co's d orbitals hold 7.80 electrons, and dxy + dx²−y² − (dxz + dyz)/2 − dz² is −0.06, with z along the axis of Vzz. These counts move charge from anions to cations, so they compare only between sites with like neighbours, and to about 0.03 electron. A positive imbalance makes Vzz more positive, but uneven p orbitals, which aren't counted, often outweigh it.", "At S, a coarser mesh of k-points may change the gradient by up to a quarter, or by 0.04 × 10²¹ V/m² where it is small.", "Where the asymmetry is near 1, Vzz's sign and axis say little.", "The remaining notes are on the crystal's structure and ground state.", "The crystal lies 139 meV per atom above another structure of this formula, one from our own calculations in space group F-43m.", "In its magnetic order, a distortion strains the crystal by up to 0.2% and shifts atoms by up to 0.02 Å, which is averaged out in the structure that is given."]}, "run_times": {"this_property": ["r²SCAN single point with electric field gradients, 2 runs (8 atoms, spin-polarised): 44 s (1,764 k-points) and 71 s (3,740 k-points) on 16 vCPUs (AMD EPYC).", "r²SCAN single point (8 atoms, 840 k-points, spin-polarised): 29 s on 16 vCPUs (AMD EPYC).", "Together these used 38 vCPU-minutes."]}}